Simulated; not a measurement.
{"series": "Ions by the loss of C2H4 from MCp(C2H4)(CO), in the gas", "what_changes": "the central atom, M", "about": "These values are gathered from the members' own records, and the series may have further members that aren't given here. A pair of members is compared in the methods that have both. The methods disagree on it if two put it in opposite orders, each by more than any stated margin, and it's otherwise too close to tell if one is within that margin. Signs are counted likewise. A percentage is null where the mean size is within the margin. Agreement between methods doesn't show that they're right.", "quantities": [{"quantity": "the threshold at 0 K of dissociative ionisation, in eV", "methods_and_checks": ["A threshold is the least energy that an electron has to bring for the parts at rest, with no barrier or resonance calculated, and a negative one means that the step gives out energy. Single points in PySCF, in a triple-zeta basis with diffuse functions (quadruple zeta for CCSD(T)), on ωB97X-D3(BJ) structures, with a shared spin–orbit shift and, unless the value is vertical, zero-point energy. A member may never have been made. Each ion has the lowest form that any start reached. Other isomers weren't searched for, and may lie lower. The check that follows covers only the members that are marked as within it. On 16 measured thresholds of dissociative ionisation (of halomethanes, three hydrides and three carbonyls), ωB97M-V is off by a mean of 0.25 eV (2.1%), which passes the limit of 3% that was set beforehand, as do its trends."], "members": [{"member": "e⁻ + RhCp(C2H4)(CO) → RhCp(CO)⁺ + C2H4 + 2 e⁻", "ωB97M-V": 8.63, "PBE0-D3(BJ)": 8.83, "r²SCAN-D4": 8.98, "B2GP-PLYP-D3(BJ)": 9.08}, {"member": "e⁻ + IrCp(C2H4)(CO) → IrCp(CO)⁺ + C2H4 + 2 e⁻", "ωB97M-V": 9.46, "PBE0-D3(BJ)": 9.65, "r²SCAN-D4": 9.71, "B2GP-PLYP-D3(BJ)": 9.77}], "agreement": {"margin": 0.05, "all methods": {"on_each_member's_sign": {"agree": 2, "disagree": 0}, "on_each_pair's_order": {"agree": 1, "disagree": 0}}, "PBE0-D3(BJ) against ωB97M-V": {"on_each_member's_sign": {"agree": 2, "disagree": 0}, "on_each_pair's_order": {"agree": 1, "disagree": 0}, "mean_difference": 0.195, "mean_absolute_difference_as_percent_of_the_mean_size": 2.2, "mean_absolute_difference_in_changes_between_members_as_percent_of_their_mean_size": 1.2}, "r²SCAN-D4 against ωB97M-V": {"on_each_member's_sign": {"agree": 2, "disagree": 0}, "on_each_pair's_order": {"agree": 1, "disagree": 0}, "mean_difference": 0.3, "mean_absolute_difference_as_percent_of_the_mean_size": 3.3, "mean_absolute_difference_in_changes_between_members_as_percent_of_their_mean_size": 12.0}, "B2GP-PLYP-D3(BJ) against ωB97M-V": {"on_each_member's_sign": {"agree": 2, "disagree": 0}, "on_each_pair's_order": {"agree": 1, "disagree": 0}, "mean_difference": 0.38, "mean_absolute_difference_as_percent_of_the_mean_size": 4.2, "mean_absolute_difference_in_changes_between_members_as_percent_of_their_mean_size": 16.9}}}, {"quantity": "the threshold at 0 K of dissociative attachment, with the electron on what remains, in eV", "methods_and_checks": ["A threshold is the least energy that an electron has to bring for the parts at rest, with no barrier or resonance calculated, and a negative one means that the step gives out energy. Single points in PySCF, in a triple-zeta basis with diffuse functions (quadruple zeta for CCSD(T)), on ωB97X-D3(BJ) structures, with a shared spin–orbit shift and, unless the value is vertical, zero-point energy. A member may never have been made. Each ion has the lowest form that any start reached. Other isomers weren't searched for, and may lie lower. Thresholds of attachment aren't checked against measurements."], "members": [{"member": "e⁻ + RhCp(C2H4)(CO) → RhCp(CO)⁻ + C2H4", "ωB97M-V": 0.44, "PBE0-D3(BJ)": 0.56, "r²SCAN-D4": 0.53, "B2GP-PLYP-D3(BJ)": 0.55}, {"member": "e⁻ + IrCp(C2H4)(CO) → IrCp(CO)⁻ + C2H4", "ωB97M-V": 1.05, "PBE0-D3(BJ)": 1.15, "r²SCAN-D4": 1.02, "B2GP-PLYP-D3(BJ)": 1.07}], "agreement": {"margin": 0.05, "all methods": {"on_each_member's_sign": {"agree": 2, "disagree": 0}, "on_each_pair's_order": {"agree": 1, "disagree": 0}}, "PBE0-D3(BJ) against ωB97M-V": {"on_each_member's_sign": {"agree": 2, "disagree": 0}, "on_each_pair's_order": {"agree": 1, "disagree": 0}, "mean_difference": 0.11, "mean_absolute_difference_as_percent_of_the_mean_size": 14.8, "mean_absolute_difference_in_changes_between_members_as_percent_of_their_mean_size": 3.3}, "r²SCAN-D4 against ωB97M-V": {"on_each_member's_sign": {"agree": 2, "disagree": 0}, "on_each_pair's_order": {"agree": 1, "disagree": 0}, "mean_difference": 0.03, "mean_absolute_difference_as_percent_of_the_mean_size": 8.1, "mean_absolute_difference_in_changes_between_members_as_percent_of_their_mean_size": 19.7}, "B2GP-PLYP-D3(BJ) against ωB97M-V": {"on_each_member's_sign": {"agree": 2, "disagree": 0}, "on_each_pair's_order": {"agree": 1, "disagree": 0}, "mean_difference": 0.065, "mean_absolute_difference_as_percent_of_the_mean_size": 8.7, "mean_absolute_difference_in_changes_between_members_as_percent_of_their_mean_size": 14.8}}}]}